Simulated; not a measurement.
{"formula": "AgAsO4", "space_group": "C2/c", "property": "electric field gradients and quadrupole couplings", "method": {"name": "r²SCAN", "program": "dft", "known_error": "In our tests on 74 crystals, 83 quadrupole couplings of various elements lay typically 10% from the measured ones, and within 25% four times in five, though small ones can be far off."}, "notes": ["The gradients are for atoms at rest. Vzz is the tensor's principal value of largest size. A coupling is the size of eQVzz/h, for the isotope's tabulated quadrupole moment Q (Stone, IAEA, INDC(NDS)-0833, 2021). A site's number counts its element's sites in the structure's order.", "The remaining notes are on the crystal's structure and ground state.", "In our tests on oxides and fluorides of Cu or Ag that is beyond divalent, the gap in r²SCAN was typically 45 to 65% narrower than HSE06's, which may itself be too wide."], "caution": "Some of these results are doubtful; see the notes after them.", "structure": {"cell": {"a": 8.076, "b": 5.848, "c": 7.663, "beta": 96.52}, "sites": [["Ag", "4c", 0.25, 0.25, 0], ["As", "4e", 0, 0.0721, 0.25], ["O", "8f", 0.0197, 0.2355, 0.0696], ["O", "8f", 0.1817, 0.0764, 0.7803]], "relaxed_in": "r²SCAN", "starting_structure": "a guess, made by putting other elements into another crystal's structure, and relaxing or resizing it with learned potentials"}, "values": {"sites": {"Ag": {"Vzz_1e21_V_per_m2": -9.83, "asymmetry": 0.18}, "As": {"Vzz_1e21_V_per_m2": 1.89, "asymmetry": 0.92, "Vzz_axis": "along b", "isotope": "75As", "quadrupole_coupling_size_MHz": 14.2, "highest_NQR_line_MHz": 8.03}, "O1": {"Vzz_1e21_V_per_m2": -14.3, "asymmetry": 0.79, "isotope": "17O", "quadrupole_coupling_size_MHz": 8.88, "highest_NQR_line_MHz": 2.43}, "O2": {"Vzz_1e21_V_per_m2": -13.5, "asymmetry": 0.98, "isotope": "17O", "quadrupole_coupling_size_MHz": 8.36, "highest_NQR_line_MHz": 2.22}}}, "ground_state": {"method": "r²SCAN", "program": "dft", "energy_above_hull_meV_per_atom": 75, "magnetic_order": "none"}, "notes_on_the_results": {"notes": ["By Löwdin's projections, As's p orbital along the axis of Vzz holds 0.66 electrons, and the two across it 0.65 each on average. These counts move charge from anions to cations, so they compare only between sites with like neighbours, and to about 0.03 electron. In our tests an imbalance of under 0.2 electron followed the gradient poorly.", "Where the asymmetry is near 1, Vzz's sign and axis say little."]}, "run_times": {"this_property": ["r²SCAN single point with electric field gradients (12 atoms, 240 k-points): 17 s on 4 vCPUs (AMD EPYC).", "r²SCAN single point (12 atoms, 240 k-points): 19 s on 4 vCPUs (AMD EPYC).", "Together these used 2.4 vCPU-minutes."]}}